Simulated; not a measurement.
{"formula": "PtSi", "space_group": "Pnma", "property": "relaxed structure and ground state", "method": {"name": "rVV10", "program": "VASP 6.6.1", "in_general": "The crystal is relaxed with density functional theory in VASP, a plane-wave PAW code, using rVV10, a nonlocal van der Waals functional, with spin. DFT starts from a learned potential's guess (PET-MAD or PET-OMat) where that lies near the starting structure, and from the starting structure too where the guess goes far. A few collinear magnetic orders are tried wherever a moment survives, and the relaxation keeps the starting symmetry unless such an order lowers it. All this is at 0 K, for perfectly ordered crystals, without zero-point energy, spin–orbit coupling or a Hubbard U. VASP gives the energies, forces and stresses, and our own optimiser moves the atoms and the cell, with the stress corrected for the finite cutoff."}, "values": {"volume_Å3_per_atom": 15.91, "density_g_per_cm3": 11.65, "formation_energy_eV_per_atom": -0.545, "band_gap_eV": 0.0, "magnetic_order": "none"}, "structure": {"cell": {"a": 5.734, "b": 3.659, "c": 6.065}, "sites": [["Pt", "4c", 0.0083, 0.25, 0.1952], ["Si", "4c", 0.3202, 0.25, 0.9178]], "relaxed_in": "rVV10", "starting_structure": "a measured one from the Crystallography Open Database", "before_relaxation": {"space_group": "Pnma", "cell": {"a": 5.577, "b": 3.587, "c": 5.916}, "sites": [["Pt", "4c", 0.0044, 0.25, 0.1922], ["Si", "4c", 0.323, 0.25, 0.917]]}}, "measured": ["Measured at an unlisted temperature: a = 5.577 Å, b = 3.587 Å and c = 5.916 Å (Graeber et al., Acta Crystallographica B 29, 1991, 1973; COD 2106969). The relaxed volume is 7.5% larger. In the measured cell, the relaxed fractional coordinates put every atom within 0.03 Å of its measured place."], "notes_on_the_results": {"notes": ["Relaxed PtSi: space group Pnma, 8 atoms in the primitive cell, 15.91 Å³ per atom, 11.65 g/cm³", "Neighbours: Pt has 6 Si at 2.46 to 2.71 Å and 4 Pt (2 at 2.94 and 2 at 2.99 Å). Si has 6 Pt at 2.46 to 2.71 Å and 2 Si at 2.93 Å.", "Formation energy: −0.545 eV per atom, from fcc Pt (space group Fm-3m) and Si (space group Fd-3m).", "Magnetism: no moments. No lower state came from starting with parallel spins.", "Band gap (rVV10): none, so it is a metal. Its electrons could fill whole bands, but these overlap the next by at least 1.45 eV. The density of states at the Fermi level, averaged over about 0.1 eV, is 0.26 per eV per atom."]}, "run_times": {"this_calculation": ["VASP, rVV10 single point, 4 runs (8 atoms): from 31 s (54 k-points, spin-polarised, light settings) to 77 s (180 k-points, spin-polarised, light settings) on 16 vCPUs (AMD EPYC), summing to 3.6 min.", "The learned potential PET-OMat, finite-difference Hessian to precondition DFT's relaxation, 2 runs (8 atoms): 9 to 10 s each on 4 vCPUs (AMD EPYC).", "VASP, rVV10 relaxation, 2 runs (8 atoms, 4 steps): 2.3 min (160 k-points) and 3.2 min (350 k-points) on 16 vCPUs (AMD EPYC).", "VASP, rVV10 single point with band energies (8 atoms, 350 k-points, bands at 176 k-points): 99 s on 16 vCPUs (AMD EPYC).", "Together these used 2.9 vCPU-hours."]}}